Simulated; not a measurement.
{"formula": "GdBiO4", "space_group": "P2_1/c", "property": "Mössbauer parameters", "of": {"nucleus": "155Gd"}, "method": {"name": "r²SCAN", "program": "dft", "known_error": "In our tests its isomer shifts missed 17 measured ones by 0.02 mm/s on average, of a range of 0.7."}, "notes": ["The parameters are for atoms at rest. Velocities are for the γ ray of 86.5 keV. The coupling is eQVzz, for the ground level's tabulated quadrupole moment Q of +1270 mb (Stone, IAEA, INDC(NDS)-0833, 2021).", "The isomer shift is against a source in SmPd₃, from the density at the nucleus by a straight line that is fitted to the measured shifts of 17 sites. Thirteen of those sites are in closely related silicides, and none is in an oxide. In our tests on three metals, Vzz was 0.4 to 1.6 times the measured one.", "Spin–orbit coupling is left out, which can move the gradients at and beside Gd and Bi. In our tests it moved some heavy elements' by next to nothing, and Bi's in Bi₂Se₃ by over half.", "The gradients are those of the magnetic state, whose order, uneven filling of the orbitals or slight distortion can give a site a gradient or an asymmetry that the structure's symmetry forbids.", "The remaining notes are on the crystal's structure and ground state.", "The gap in r²SCAN is typically 20 to 30% too narrow, by our tests.", "r²SCAN can choose the wrong magnetic order, or give one to a crystal that really has none."], "caution": "The crystal's structure or ground state is in some doubt; see the notes after the results.", "values": {"sites": {"Gd": {"isomer_shift_mm_per_s": 0.53, "quadrupole_coupling_mm_per_s": 4.7, "Vzz_1e21_V_per_m2": 10.7, "asymmetry": 0.66, "Vzz_axis": "at 48° to its shortest bond (to O)"}}}, "structure": {"cell": {"a": 7.776, "b": 5.505, "c": 7.778, "beta": 96.8}, "sites": [["Gd", "4e", 0.1356, 0.2311, 0.3881], ["Bi", "4e", 0.3392, 0.7276, 0.182], ["O", "4e", 0.1109, 0.5083, 0.1664], ["O", "4e", 0.1625, 0.0006, 0.115], ["O", "4e", 0.3301, 0.6007, 0.9272], ["O", "4e", 0.4214, 0.0987, 0.8188]], "relaxed_in": "r²SCAN", "starting_structure": "a guess, made by putting other elements into another crystal's structure, and relaxing or resizing it with learned potentials"}, "ground_state": {"method": "r²SCAN", "program": "dft", "energy_above_hull_meV_per_atom": 0, "magnetic_order": "antiferromagnetic", "kind_of_order_is_decided_in_this_method": false}, "notes_on_the_results": {"notes": ["No hyperfine field is given, since in our tests at Eu and Gd its contact part was 3 to 8 times the whole measured field.", "The remaining notes are on the crystal's structure and ground state.", "An estimate puts this formula's other structure higher. It rests on a stored DFT result in the DFT code's r²SCAN+rVV10, shifted by a fit to the scale of the DFT code's r²SCAN. Only the shift depends on a structure that a learned potential relaxed.", "The magnetic order is undecided, since the lowest states are too close to rank with confidence."]}, "run_times": {"this_property": ["r²SCAN single point with electric field gradients (24 atoms, 120 k-points, spin-polarised): 72 s on 16 vCPUs (AMD EPYC)."]}}